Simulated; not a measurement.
{"material": "amorphous Hf₀.₉Si₀.₁O₂ on monolayer MoSe₂", "family": "amorphous insulators on monolayer channels", "design": {"channel": "MoSe2", "host": "Hf", "guest": "Si", "share": 0.1, "nitrogen": 0}, "what": "one periodic stack of amorphous Hf₀.₉Si₀.₁O₂ and monolayer MoSe₂, with two interfaces", "formula": "Hf36Mo12H8O84Se24Si4", "method": "A stack is periodic, with one perfect trigonal prismatic sheet of 12 formula units between the two faces of a film of the insulator. The film was melted and quenched alone by the learned potential PET-MAD, with every mass set to 25 u, and four hydrogens on each face, which extra anions balance (two H₂O in an oxide). Restraints kept it within 21 Å, the anions apart, and each hydrogen on an anion near its face. That potential, with D3's dispersion, laid the sheet on the film and set the stack's height. Then r²SCAN+rVV10 relaxed its atoms for up to about eight steps at Γ, and r²SCAN at one other k-point lined up the sheet and the film's middle by the potentials at their atoms. The insulator's edges are medians over 6 cells of the glass alone, which PET-MAD quenched and r²SCAN relaxed. They are from PBE0 with 1/ε∞ of exact exchange, in one snapshot of PET-MAD's zero-point and 300 K vibrations. The sheet is cut from the 2H crystal, as r²SCAN+rVV10 relaxes that. Its edges are the free sheet's in HSE06, each moved as spin–orbit coupling moves r²SCAN's. The code is our DFT code, but for the crystal, the spin–orbit shifts and the glass's ε∞, which are VASP's.", "check_against_measurements": {"summary": "This method failed its check, against 20 barriers for holes by photoemission on MoS₂ and WS₂ of one or more layers. A change of insulator was 1.31 eV off (root mean square), where 0.5 was allowed and predicting no change gives 1.28. The values were 1.0 eV off, and the worst, one each of TiO₂ and ZnO, 2.5 eV. Three changes of channel on silica were 0.95 eV off, against 0.57. Six conduction edges by internal photoemission were from 0.4 eV too low to 1.4 eV too high. These figures are from before hydrogen was tethered to the anions in the melt. The channel's gap, which the barrier for electrons subtracts, is unchecked, as are the density, the permittivity and the bonds.", "properties": {}}, "caveats": ["The barriers rest on the dipoles of the film's faces, which the potential and the assumed amount of hydrogen set, and the standard errors leave that out. The potential feels no long-range field, and nothing keeps a film unpolarised. So a stack's barriers are for the film's middle, between faces whose own can differ by 2 eV. An insulator that is grown on a sheet may meet it quite differently, and its screening of the sheet's gap isn't included.", "A stack has a gap if r²SCAN gives it over 0.3 eV at its one k-point. The others are averaged in, and the mean is unsound if they are the majority.", "By our own rule, a cell is partly crystallised if its cations' strongest Bragg peak is over half a perfect crystal's. Glassy ones have 0.15 to 0.4 of it, and some lie between.", "The hybrid's gaps of these glasses can miss those of real films by about 2 eV either way. Silica's is 9.9 eV against a measured 8.9 (Afanas'ev and Stesmans, 2000).", "The quick quench leaves defects in some films, such as molecules of water, or silicon with under four anions."], "this_stack": {"electron_barrier_ev": 1.493, "hole_barrier_ev": 3.187, "r2scan_gap_at_one_k_point_ev": 2.001}, "mean_of_all_stacks": {"electron_barrier_ev": 2.058, "hole_barrier_ev": 2.623, "percent_with_a_gap": 100.0}, "partly_crystallised": false, "strongest_bragg_peak_of_the_cations": 0.22, "closest_pair_across_without_hydrogen": {"atoms": "Se–O", "angstrom": 3.05}, "hydrogens_on_no_anion": 0, "oxygens_with_two_or_more_hydrogens": 0, "silicons_with_under_four_anions": 0, "quench_ps": 14.4, "structure_from_learned_potential": {"lattice_angstrom": [[11.46, 0.0, 0.0], [-5.73, 9.924, 0.0], [0.0, 0.0, 24.341]], "sites_fractional": [["Mo", 0.1728, 0.6783, 0.0657], ["Se", 0.8405, 0.3431, 0.9959], ["Se", 0.8388, 0.3455, 0.1321], ["Mo", 0.3398, 0.0113, 0.0651], ["Se", 0.0082, 0.6789, 0.9964], ["Se", 0.004, 0.6767, 0.1327], ["Mo", 0.173, 0.1771, 0.0652], ["Se", 0.8403, 0.845, 0.9961], ["Se", 0.8383, 0.8434, 0.1328], ["Mo", 0.339, 0.5109, 0.0654], ["Se", 0.0057, 0.1764, 0.9978], ["Se", 0.0046, 0.1758, 0.1323], ["Mo", 0.5059, 0.8448, 0.0651], ["Se", 0.1732, 0.5127, 0.9982], ["Se", 0.172, 0.5104, 0.1337], ["Mo", 0.5059, 0.3441, 0.064], ["Se", 0.1733, 0.011, 0.9971], ["Se", 0.1724, 0.0102, 0.133], ["Mo", 0.6732, 0.6791, 0.0635], ["Se", 0.3381, 0.3444, 0.9967], ["Se", 0.3403, 0.3441, 0.133], ["Mo", 0.8379, 0.0096, 0.0648], ["Se", 0.5042, 0.6777, 0.9967], ["Se", 0.5071, 0.6781, 0.1326], ["Mo", 0.6729, 0.178, 0.0645], ["Se", 0.3391, 0.8441, 0.9973], ["Se", 0.3399, 0.8452, 0.1334], ["Mo", 0.8402, 0.5112, 0.0632], ["Se", 0.5059, 0.1769, 0.9963], ["Se", 0.5069, 0.1794, 0.1327], ["Mo", 0.0058, 0.8442, 0.0648], ["Se", 0.6723, 0.5108, 0.9955], ["Se", 0.6738, 0.5131, 0.1297], ["Mo", 0.0058, 0.3442, 0.0652], ["Se", 0.6719, 0.0105, 0.9968], ["Se", 0.6726, 0.0119, 0.1329], ["Hf", 0.0297, 0.2164, 0.6988], ["O", 0.0975, 0.3578, 0.632], ["O", 0.8528, 0.7933, 0.7706], ["O", 0.193, 0.2007, 0.3609], ["O", 0.3344, 0.8018, 0.7177], ["Hf", 0.6276, 0.5508, 0.4578], ["O", 0.2299, 0.5572, 0.7963], ["O", 0.9836, 0.7215, 0.5613], ["O", 0.2478, 0.849, 0.4975], ["O", 0.8477, 0.2042, 0.8102], ["Si", 0.9227, 0.2142, 0.2831], ["Hf", 0.1699, 0.4502, 0.5048], ["O", 0.1015, 0.373, 0.8876], ["Hf", 0.6728, 0.7751, 0.7661], ["O", 0.4557, 0.6855, 0.6232], ["Hf", 0.9981, 0.8416, 0.7158], ["O", 0.4862, 0.8679, 0.5167], ["O", 0.5831, 0.7171, 0.4653], ["Hf", 0.6256, 0.5104, 0.3144], ["Hf", 0.7867, 0.8932, 0.4867], ["O", 0.4711, 0.142, 0.5215], ["O", 0.1573, 0.9035, 0.784], ["Hf", 0.4917, 0.6712, 0.5469], ["O", 0.6362, 0.0177, 0.6043], ["O", 0.6071, 0.4166, 0.2418], ["Hf", 0.7957, 0.8804, 0.3256], ["O", 0.2486, 0.4518, 0.4324], ["O", 0.6419, 0.8398, 0.6926], ["O", 0.8956, 0.4612, 0.3956], ["O", 0.1899, 0.0619, 0.4602], ["O", 0.8169, 0.261, 0.2621], ["Hf", 0.0839, 0.8763, 0.5149], ["O", 0.4513, 0.3592, 0.7934], ["O", 0.0204, 0.4172, 0.7304], ["O", 0.7435, 0.2332, 0.4671], ["O", 0.1101, 0.6745, 0.3556], ["O", 0.8623, 0.7987, 0.6475], ["O", 0.5925, 0.5655, 0.5464], ["Hf", 0.9327, 0.6733, 0.3591], ["Hf", 0.1101, 0.0152, 0.3849], ["O", 0.0889, 0.5705, 0.4656], ["O", 0.3821, 0.1563, 0.7252], ["Hf", 0.0205, 0.3699, 0.8161], ["O", 0.2874, 0.5234, 0.6967], ["O", 0.6758, 0.9825, 0.4553], ["Hf", 0.8075, 0.9463, 0.6452], ["Hf", 0.1084, 0.5014, 0.388], ["Hf", 0.1712, 0.6132, 0.7127], ["O", 0.1447, 0.2451, 0.5254], ["O", 0.0529, 0.813, 0.4297], ["Hf", 0.6129, 0.0903, 0.5212], ["Hf", 0.7828, 0.3401, 0.3298], ["Si", 0.9982, 0.1236, 0.5432], ["O", 0.1405, 0.2953, 0.7684], ["O", 0.3324, 0.4762, 0.5524], ["O", 0.2021, 0.2226, 0.6628], ["O", 0.6877, 0.1467, 0.366], ["O", 0.6722, 0.9235, 0.8013], ["Hf", 0.5947, 0.3622, 0.5655], ["O", 0.7106, 0.7023, 0.2915], ["Hf", 0.3184, 0.1986, 0.513], ["Hf", 0.6954, 0.1972, 0.6506], ["O", 0.3443, 0.8616, 0.6006], ["Hf", 0.5519, 0.3487, 0.7206], ["O", 0.2109, 0.4771, 0.3269], ["Hf", 0.3009, 0.1233, 0.6442], ["Hf", 0.4786, 0.86, 0.6542], ["O", 0.6207, 0.8459, 0.354], ["O", 0.9653, 0.0149, 0.703], ["O", 0.5414, 0.0309, 0.7009], ["O", 0.1229, 0.5915, 0.6342], ["Hf", 0.31, 0.3984, 0.361], ["O", 0.9749, 0.9726, 0.5279], ["O", 0.3147, 0.6972, 0.4048], ["O", 0.5034, 0.6194, 0.7913], ["Hf", 0.7961, 0.679, 0.578], ["O", 0.4206, 0.4236, 0.2901], ["O", 0.2907, 0.6506, 0.5308], ["Si", 0.0148, 0.4392, 0.6179], ["Hf", 0.3092, 0.4178, 0.6317], ["O", 0.0669, 0.2879, 0.2522], ["O", 0.95, 0.1133, 0.6057], ["O", 0.8135, 0.1252, 0.6936], ["O", 0.5915, 0.3047, 0.3454], ["O", 0.4834, 0.0335, 0.2801], ["Hf", 0.3522, 0.9806, 0.7509], ["Hf", 0.2373, 0.8215, 0.4108], ["O", 0.2166, 0.0351, 0.5684], ["O", 0.8611, 0.0521, 0.285], ["O", 0.7154, 0.8315, 0.5683], ["O", 0.7053, 0.2588, 0.5694], ["O", 0.5332, 0.2403, 0.6426], ["O", 0.4785, 0.3597, 0.4825], ["O", 0.4437, 0.4328, 0.6917], ["O", 0.8745, 0.1076, 0.5054], ["Hf", 0.8864, 0.4288, 0.4828], ["Hf", 0.3448, 0.4576, 0.7627], ["Hf", 0.6755, 0.0862, 0.7737], ["O", 0.5047, 0.5006, 0.3864], ["Hf", 0.8638, 0.4741, 0.7423], ["Hf", 0.4898, 0.1002, 0.353], ["O", 0.7175, 0.5041, 0.6166], ["O", 0.9278, 0.4794, 0.8163], ["O", 0.9694, 0.8604, 0.3344], ["O", 0.4466, 0.9586, 0.413], ["Hf", 0.8394, 0.1555, 0.4194], ["O", 0.1882, 0.9461, 0.6809], ["O", 0.7136, 0.513, 0.7441], ["O", 0.4947, 0.0425, 0.8055], ["O", 0.9448, 0.2794, 0.3475], ["O", 0.7425, 0.4744, 0.5015], ["O", 0.8728, 0.3827, 0.6496], ["O", 0.27, 0.9895, 0.3632], ["O", 0.811, 0.7331, 0.49], ["O", 0.8276, 0.5296, 0.3029], ["O", 0.9979, 0.3301, 0.4489], ["O", 0.6947, 0.2768, 0.7314], ["O", 0.0142, 0.6639, 0.7197], ["Si", 0.3305, 0.8061, 0.5392], ["O", 0.8919, 0.9901, 0.406], ["O", 0.388, 0.2987, 0.5883], ["Hf", 0.5123, 0.8206, 0.4173], ["O", 0.9938, 0.4171, 0.5512], ["O", 0.753, 0.6021, 0.3924], ["H", 0.6901, 0.4335, 0.2253], ["H", 0.1309, 0.3711, 0.2716], ["H", 0.4044, 0.3856, 0.2538], ["H", 0.5619, 0.0509, 0.2593], ["H", 0.1268, 0.8812, 0.8213], ["H", 0.0669, 0.3043, 0.9155], ["H", 0.5174, 0.4228, 0.8187], ["H", 0.2839, 0.6222, 0.8239]]}, "structure_after_r2scan": {"lattice_angstrom": [[11.46, 0.0, 0.0], [-5.73, 9.924, 0.0], [0.0, 0.0, 24.341]], "sites_fractional": [["Mo", 0.1092, 0.7081, 0.0681], ["Se", 0.776, 0.3751, 0.9993], ["Se", 0.7777, 0.3751, 0.1351], ["Mo", 0.2762, 0.042, 0.068], ["Se", 0.943, 0.7085, 0.9997], ["Se", 0.9421, 0.7082, 0.1363], ["Mo", 0.1092, 0.2079, 0.068], ["Se", 0.7764, 0.875, 0.999], ["Se", 0.7753, 0.8747, 0.1359], ["Mo", 0.276, 0.5421, 0.0679], ["Se", 0.9422, 0.2075, 0.9993], ["Se", 0.9412, 0.207, 0.1352], ["Mo", 0.4423, 0.8751, 0.0677], ["Se", 0.1101, 0.5427, 0.9994], ["Se", 0.1091, 0.541, 0.1363], ["Mo", 0.4437, 0.3752, 0.0681], ["Se", 0.1095, 0.0416, 0.9997], ["Se", 0.1092, 0.0417, 0.1365], ["Mo", 0.6091, 0.7087, 0.0671], ["Se", 0.2773, 0.3753, 0.0004], ["Se", 0.2764, 0.3751, 0.1363], ["Mo", 0.7751, 0.0409, 0.0673], ["Se", 0.4417, 0.7084, 0.9992], ["Se", 0.4431, 0.7089, 0.1359], ["Mo", 0.6092, 0.2083, 0.0678], ["Se", 0.2753, 0.875, 0.9997], ["Se", 0.2762, 0.8752, 0.1363], ["Mo", 0.7756, 0.542, 0.0676], ["Se", 0.4428, 0.2084, 0.9996], ["Se", 0.4431, 0.2085, 0.1365], ["Mo", 0.9426, 0.8752, 0.0679], ["Se", 0.6092, 0.5414, 0.9991], ["Se", 0.6094, 0.5438, 0.1357], ["Mo", 0.9435, 0.3752, 0.0673], ["Se", 0.6086, 0.0417, 0.9992], ["Se", 0.6093, 0.0416, 0.136], ["Hf", 0.0432, 0.2021, 0.6981], ["O", 0.1113, 0.3462, 0.6316], ["O", 0.8709, 0.7836, 0.7707], ["O", 0.209, 0.1944, 0.3611], ["O", 0.3511, 0.7929, 0.7166], ["Hf", 0.6435, 0.5412, 0.457], ["O", 0.2482, 0.5518, 0.7931], ["O", 1.0, 0.7119, 0.561], ["O", 0.2632, 0.8401, 0.4968], ["O", 0.87, 0.196, 0.8089], ["Si", 0.9414, 0.208, 0.2823], ["Hf", 0.1871, 0.442, 0.5035], ["O", 0.1416, 0.3804, 0.8835], ["Hf", 0.6919, 0.7674, 0.7665], ["O", 0.4784, 0.6821, 0.6224], ["Hf", 0.015, 0.8305, 0.7157], ["O", 0.5016, 0.859, 0.5154], ["O", 0.6002, 0.7088, 0.4653], ["Hf", 0.6428, 0.5029, 0.3136], ["Hf", 0.8045, 0.8857, 0.4858], ["O", 0.4889, 0.132, 0.521], ["O", 0.1768, 0.894, 0.7832], ["Hf", 0.5087, 0.6625, 0.5465], ["O", 0.6531, 0.008, 0.6041], ["O", 0.6272, 0.4103, 0.2411], ["Hf", 0.8128, 0.8732, 0.325], ["O", 0.265, 0.4429, 0.4313], ["O", 0.6594, 0.8319, 0.6934], ["O", 0.912, 0.454, 0.3947], ["O", 0.2024, 0.0532, 0.4599], ["O", 0.8397, 0.2588, 0.2603], ["Hf", 0.0969, 0.8654, 0.5134], ["O", 0.4657, 0.3486, 0.791], ["O", 0.0366, 0.4116, 0.7308], ["O", 0.7599, 0.2249, 0.4659], ["O", 0.127, 0.6672, 0.3548], ["O", 0.8779, 0.7857, 0.6474], ["O", 0.6096, 0.5561, 0.5451], ["Hf", 0.9496, 0.6663, 0.3586], ["Hf", 0.1279, 0.0086, 0.3838], ["O", 0.1069, 0.5609, 0.4648], ["O", 0.3999, 0.1454, 0.7235], ["Hf", 0.0409, 0.3635, 0.8156], ["O", 0.3038, 0.5139, 0.694], ["O", 0.6925, 0.9751, 0.4552], ["Hf", 0.8221, 0.9321, 0.6445], ["Hf", 0.1264, 0.4948, 0.3866], ["Hf", 0.1877, 0.6044, 0.7108], ["O", 0.1601, 0.2364, 0.5269], ["O", 0.0699, 0.8044, 0.4286], ["Hf", 0.6321, 0.0811, 0.5205], ["Hf", 0.8005, 0.3341, 0.328], ["Si", 0.013, 0.1148, 0.5437], ["O", 0.1574, 0.2873, 0.7658], ["O", 0.3494, 0.4681, 0.5518], ["O", 0.2148, 0.2077, 0.661], ["O", 0.7052, 0.1403, 0.365], ["O", 0.6926, 0.9162, 0.8015], ["Hf", 0.6112, 0.3523, 0.5642], ["O", 0.7271, 0.6946, 0.2916], ["Hf", 0.3354, 0.1864, 0.5123], ["Hf", 0.7123, 0.1881, 0.6497], ["O", 0.3623, 0.8538, 0.6002], ["Hf", 0.5691, 0.3405, 0.7188], ["O", 0.2296, 0.4719, 0.326], ["Hf", 0.3165, 0.1111, 0.6431], ["Hf", 0.4957, 0.8519, 0.6541], ["O", 0.6395, 0.8374, 0.3556], ["O", 0.9792, 0.0022, 0.703], ["O", 0.5593, 0.0229, 0.7008], ["O", 0.1383, 0.5814, 0.6325], ["Hf", 0.3274, 0.3918, 0.3595], ["O", 0.9911, 0.9644, 0.5281], ["O", 0.3315, 0.6896, 0.4045], ["O", 0.5202, 0.6116, 0.7887], ["Hf", 0.8122, 0.6683, 0.5774], ["O", 0.4378, 0.4155, 0.289], ["O", 0.3075, 0.6423, 0.5307], ["Si", 0.0304, 0.4286, 0.6165], ["Hf", 0.3208, 0.402, 0.6299], ["O", 0.0878, 0.2746, 0.2534], ["O", 0.9636, 0.1023, 0.6064], ["O", 0.8288, 0.1153, 0.694], ["O", 0.6096, 0.2985, 0.3452], ["O", 0.4943, 0.0255, 0.2797], ["Hf", 0.3737, 0.9729, 0.7513], ["Hf", 0.2549, 0.8142, 0.4097], ["O", 0.2334, 0.0237, 0.5671], ["O", 0.8765, 0.0457, 0.2857], ["O", 0.7336, 0.8216, 0.568], ["O", 0.7233, 0.2499, 0.5684], ["O", 0.5511, 0.2308, 0.6414], ["O", 0.4966, 0.3486, 0.4818], ["O", 0.4563, 0.4191, 0.6898], ["O", 0.8897, 0.0995, 0.5057], ["Hf", 0.9032, 0.4197, 0.4813], ["Hf", 0.3614, 0.4497, 0.7606], ["Hf", 0.697, 0.0781, 0.7728], ["O", 0.521, 0.4915, 0.3861], ["Hf", 0.8803, 0.4653, 0.7439], ["Hf", 0.5082, 0.0945, 0.352], ["O", 0.7311, 0.4934, 0.6166], ["O", 0.9445, 0.4693, 0.8175], ["O", 0.9859, 0.8531, 0.334], ["O", 0.4641, 0.9507, 0.4114], ["Hf", 0.8558, 0.1472, 0.4182], ["O", 0.202, 0.9357, 0.6794], ["O", 0.7291, 0.5037, 0.7442], ["O", 0.5158, 0.035, 0.805], ["O", 0.9617, 0.2735, 0.3465], ["O", 0.7605, 0.4667, 0.5014], ["O", 0.8892, 0.372, 0.6485], ["O", 0.2876, 0.9841, 0.3632], ["O", 0.8309, 0.7267, 0.4894], ["O", 0.8447, 0.5231, 0.3024], ["O", 0.0139, 0.3209, 0.4477], ["O", 0.7129, 0.2689, 0.7307], ["O", 0.0303, 0.6538, 0.7193], ["Si", 0.3463, 0.7977, 0.5386], ["O", 0.9077, 0.9817, 0.406], ["O", 0.4036, 0.2873, 0.5871], ["Hf", 0.5286, 0.8128, 0.4177], ["O", 0.0101, 0.4066, 0.55], ["O", 0.7699, 0.5947, 0.3922], ["H", 0.7103, 0.4349, 0.2222], ["H", 0.1501, 0.3634, 0.2691], ["H", 0.423, 0.3808, 0.2521], ["H", 0.5549, 0.043, 0.2494], ["H", 0.1455, 0.8734, 0.8205], ["H", 0.1314, 0.319, 0.9124], ["H", 0.5283, 0.4047, 0.8191], ["H", 0.2998, 0.6154, 0.8216]]}, "definitions": "The barrier for holes is the channel's valence edge less the insulator's, and that for electrons is the insulator's conduction edge less the channel's. By our own rule, the glass's valence edge passes over one filled level for every 20 anions, which in oxides usually puts it 0.2 to 0.7 eV under the highest, and with nitrogen can put it further. Its conduction edge passes over up to as many empty levels that are spread over fewer than ten atoms.", "run_times": ["r²SCAN and HSE06 on the channel in our DFT code, 2 runs (3 to 12 atoms): 10 to 58 s each on 16 vCPUs (AMD EPYC).", "melt, quench and vibrations of the glass with PET-MAD, 6 runs (99 atoms): 1,576 to 2,757 s each on 4 vCPUs (AMD EPYC).", "r²SCAN relaxation of the glass in our DFT code, 6 runs (99 atoms): 158 to 299 s each on 16 vCPUs (AMD EPYC, Intel Xeon).", "levels of the glass in our DFT code, once with HSE06 and twice with dielectric-dependent PBE0, 6 runs (99 atoms): 419 to 753 s each on 16 vCPUs (AMD EPYC, Intel Xeon).", "melt and quench of the film with PET-MAD, 16 runs (132 atoms): 830 to 1,833 s each on 4 vCPUs (AMD EPYC, Intel Xeon).", "relaxation of the sheet on the film with PET-MAD and D3, 16 runs (168 atoms): 547 to 897 s each on 4 vCPUs (AMD EPYC).", "r²SCAN+rVV10 relaxation of the stack in our DFT code, 16 runs (168 atoms): 97 to 411 s each on 16 vCPUs (AMD EPYC, Intel Xeon)."]}